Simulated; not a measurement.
{"formula": "Cs2TeI6", "space_group": "Fm-3m", "property": "the gap and the moments in a hybrid functional", "method": {"name": "a hybrid functional, starting from the crystal as relaxed in r²SCAN+rVV10", "program": "dft", "settings": {"hybrid": "r2SCANh"}, "run_in": "r²SCANh", "as_run": ["The DFT code calculated the crystal as relaxed in r²SCAN+rVV10, with no atom moved, in r²SCANh, which has 10% exact exchange at every range, with the rest of exchange and correlation from r²SCAN."], "in_general": "Bands and any moments are made self-consistent in the hybrid from the ground state's magnetic order, with atoms held and without spin–orbit coupling. The less a crystal screens, the more exact exchange it needs. In our tests against 125 nonmagnetic solids' measured gaps, HSE06 was mostly nearer where PBE0 gave under 5 eV, which averaged 0.5 too wide. PBE0 was nearer above. Beyond 6.5 eV both fell short. The DFT code gives the levels and the moments, and our own scripts find the band edges among them.", "caveats": ["Spin–orbit coupling, which is left out, may narrow this gap. In our tests on 207 iodides, pooled over methods from PBE and r²SCAN to hybrids and G₀W₀, it took 0.2 eV off the gap in the median, and up to 0.5."]}, "notes": ["The DFT code calculated the crystal as relaxed in r²SCAN+rVV10, with no atom moved, in r²SCANh, which has 10% exact exchange at every range, with the rest of exchange and correlation from r²SCAN."], "values": {"band_gap_by_r²SCANh_in_eV": 1.86}, "structure": {"cell": {"a": 11.683}, "sites": [["Cs", "8c", 0.25, 0.25, 0.25], ["Te", "4a", 0, 0, 0], ["I", "24e", 0.252, 0, 0]], "relaxed_in": "r²SCAN+rVV10", "starting_structure": "a calculated one from the Materials Project"}, "notes_on_the_results": {"notes": ["Band gap (r²SCANh): 1.86 eV, indirect, from W to L. The least direct gap is 2.21 eV, at L. Spin–orbit coupling, which is left out, may narrow this gap. In our tests on 207 iodides, pooled over methods from PBE and r²SCAN to hybrids and G₀W₀, it took 0.2 eV off the gap in the median, and up to 0.5. r²SCAN+rVV10's own gap is 1.46 eV, from Γ to L, and its least direct gap is 1.80 eV."]}, "run_times": {"this_calculation": ["r²SCANh single point with band energies (9 atoms, 4×4×4 k-mesh, bands at 1 k-point): 23 s on 16 vCPUs (AMD EPYC)."]}}